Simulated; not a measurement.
{"formula": "Ca3Pd8Ag", "space_group": "R3m", "property": "plasma frequency and Fermi velocity", "method": {"name": "r²SCAN", "program": "The DFT code and BoltzTraP2 26.3.1", "known_error": "In our tests on 28 metals, its plasma frequencies missed the measured ones by 13% in the median and were mostly too high, most of all in the magnets Fe and FeSn, at 1.7 and 2.6 times the measured."}, "notes": ["BoltzTraP2 interpolated the bands from 663 irreducible k-points. The sums over the Fermi surface are at 300 K, without spin–orbit coupling. The plasma frequency is Drude's, unscreened. All electrons are taken to have one mean free path λ, which isn't calculated. Correlations that make electrons heavier are left out."], "structure": {"cell": {"a": 5.366, "c": 26.297}, "sites": [["Ca", "3a", 0, 0, 0], ["Ca", "3a", 0, 0, 0.1293], ["Ca", "3a", 0, 0, 0.5131], ["Pd", "3a", 0, 0, 0.3175], ["Pd", "3a", 0, 0, 0.8176], ["Pd", "9b", 0.1669, 0.8331, 0.4005], ["Pd", "9b", 0.1669, 0.8331, 0.9014], ["Ag", "3a", 0, 0, 0.6343]], "relaxed_in": "r²SCAN", "starting_structure": "a calculated one from the Open Quantum Materials Database"}, "values": {"plasma_frequency_eV": 3.56, "rms_fermi_velocity_1e5_m_per_s": 3.99, "resistivity_times_mean_free_path_1e-16_ohm_m2": 16.5, "lowest_plasma_frequency_eV": 3.21, "highest_plasma_frequency_eV": 3.72, "resistivity_times_mean_free_path_along_best_axis_1e-16_ohm_m2": 15.5, "resistivity_times_mean_free_path_along_worst_axis_1e-16_ohm_m2": 19.0}, "ground_state": {"method": "r²SCAN", "program": "dft", "energy_above_hull_meV_per_atom": 0, "magnetic_order": "none"}, "notes_on_the_results": {"notes": ["The plasma frequency is 3.72 eV in the ab plane and 3.21 along c, with a root mean square of 3.56. On their own k-mesh, these sums have 0.55 states per eV and atom at the Fermi level.", "The resistivity times λ is 15.5 × 10⁻¹⁶ Ω m² in the ab plane and 19.0 along c, with a harmonic mean of 16.5."]}, "run_times": {"this_property": ["r²SCAN single point with band energies (12 atoms, 242 k-points, bands at 48 k-points): 36 s on 4 vCPUs (AMD EPYC).", "r²SCAN single point with band energies, 6 runs (12 atoms, 242 k-points): from 17 s (bands at 98 k-points) to 68 s (bands at 663 k-points) on 16 vCPUs (AMD EPYC), summing to 3.9 min.", "BoltzTraP2, band interpolation and Boltzmann transport, 4 runs (12 atoms): from 6 s (7 bands, 48 irreducible k-points) to 9 s (8 bands, 663 irreducible k-points) on 4 vCPUs (AMD EPYC), summing to 29 s.", "Together these used 66 vCPU-minutes."]}}